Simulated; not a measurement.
{"reaction": "[Ce(C₃H₃O₄)(H₂O)₇]³⁺ ⇌ [Ce(C₃H₃O₄)(OH)(H₂O)₆]²⁺ + H⁺", "what": "Loss of a proton from Ce(IV) with 1 × malonate, at a net charge of +3", "ligand": {"name": "malonate", "as_a_neutral_molecule": "C₃H₄O₄", "SMILES_without_its_movable_protons,_and_with_its_donors_numbered": "[O-:1]C(=[O:2])CC([O-:3])=[O:4]"}, "about": "An equilibrium in water at 25 °C and infinite dilution, of the sort that decides what wet etches, cleans and polishes dissolve and keep in solution. A complex here has one central atom, and is given in its lowest form found, with whatever number of bound waters that has. Ions and ligands are crossed to fill series, so many of these species would really precipitate, polymerise or react further, or form too slowly to be seen, and none of that is considered.", "series": ["Loss of a proton from M(IV) with 1 × malonate, at a net charge of +3", "Loss of a proton from Ce(IV) with 1 × L, at a net charge of +3", "Loss of a proton from Ce(IV) with n × malonate, at a net charge of +5 − 2n", "Loss of a proton from Ce(IV) with 1 × malonate, at a net charge of q"], "method": {"solvent": "There are two models of the water, both inside a continuum. The fuller one gives each solute 12 explicit outer waters, beyond any that are bound to its centre. The other has no outer waters. The continuum has no hydrogen bonds, and hydrates small or highly charged ions too weakly, so without outer waters a reaction that neutralises charge is often too favourable by many powers of ten.", "structures": "The learned potential OrbMol-v2, with a cheap continuum and corrections from DFT, searched the number of bound waters, the donors, the protons' places, the shape and the conformation. The lowest forms were then relaxed in B3LYP-D4 by PySCF, in C-PCM water with SMD's radii, with def2-SVP on H to F, def2-TZVP on heavier atoms (less the main groups' f functions), and diffuse functions on N, chalcogens and halogens. They were ranked by their free energy in ωB97M-V, the main method, less 8 kJ/mol for each bound water, which is our estimate of its gain from outer waters. The lowest was given outer waters, as were any close second and any likely form with one or two more bound waters, which may last only among outer ones. The lowest of those was then taken, by that method and the potential's vibrations, or by DFT's own where those were in doubt. It's used in every method. The model with no outer waters uses the form from which that cluster was begun, which needn't be its own lowest. Except under its clusters, a species is described below as it is with no outer waters.", "outer_waters": "The learned potential searched about 250 arrangements of the outer waters on that form, and B3LYP-D4 relaxed the whole of the likeliest cluster in which the solute keeps its protons and ligands. Its vibrations are from one-sided differences of DFT's forces, less the potential's estimate of their anharmonic error. A solute X has the chemical potential of X(H₂O)₁₂, less that of (H₂O)₁₂ at a twelfth of the liquid's concentration. One minimum so stands for the liquid's many arrangements. Bound waters may come off as it relaxes, which leaves more than 12 outer ones, and those further ones are subtracted at water's own chemical potential. The solute's conformation isn't searched again among the waters, so it may keep an inner hydrogen bond that they would really open. A free ligand, or an ion with only water's ligands, usually has the mean of two or three independent searches. Any CCSD(T) value with outer waters is ωB97M-V's, plus what CCSD(T) changes in the reaction without them, in which each proton is for this counted as H₃O⁺ less H₂O. There is none if a species has another form among the waters.", "free_energies": "All methods share the terms for nuclear motion: a rigid rotor with B3LYP-D4's unscaled harmonic vibrations, from differences of its forces, with Grimme's free-rotor entropy for modes under about 100 cm⁻¹. Small imaginary wavenumbers, which waters' nearly free turns often give, count as real. The terms include the spin's multiplicity and the symmetry number, which for a complex and its clusters is that of its donors on the nearest ideal polyhedron, halved if it's chiral and its ligand isn't. A linear complex has the whole molecule's, if that is larger. Other forms, conformers and orbital degeneracy aren't counted. Solutes are at 1 mol/L, and water is the pure liquid.", "stand_ins": "So it searched again, with a closed-shell element standing in for the centre, for the forms and outer waters of [Ce(C₃H₃O₄)(H₂O)₇]³⁺, and for the forms and outer waters of [Ce(C₃H₃O₄)(OH)(H₂O)₆]²⁺. DFT relaxed both results with the real element, and the second was taken if it was clearly lower or a new form.", "energies": "Final energies are single points by PySCF, in the def2-TZVPD basis with density fitting, in SMD's continuum of water at 25 °C, with SMD18's radii for Br and I and at least 2 Å for each metal. Elements past Kr have def2's scalar-relativistic core potentials, and there is no other relativity, no spin–orbit coupling and no counterpoise correction. The second continuum is C-PCM, with 1.2 times the van der Waals radii (1.32 Å for H, and at least 2.4 Å for metals) and no surface tensions. The values in a vacuum are on the same structures. There most ions with two or more negative charges don't bind their last electrons, which only the basis holds in. Ce has def2-TZVP, with no diffuse functions.", "water": "With outer waters, a water molecule's chemical potential is the step from (H₂O)₁₂ to (H₂O)₁₃, by the means of about 16 searches of each. Without them, it's that of one molecule in the continuum, at 55.34 mol/L.", "protons": "With outer waters, the proton's chemical potential is calculated, as the step from (H₂O)₁₂ to H⁺(H₂O)₁₂. Without them it isn't calculated: its hydration free energy is −1112.5 kJ/mol, which Tissandier and colleagues derived from measurements (as given by Kelly, Cramer and Truhlar, J. Phys. Chem. B 111, 408).", "properties": "Charges, spins and Wiberg's bond orders are of ωB97M-V's orbitals in SMD, in intrinsic atomic orbitals that are built on the free atoms' Hartree–Fock orbitals. The frontier levels are that calculation's too, where the lowest empty one is often a diffuse state, and the dipole is about the centre of mass.", "tests": "Of 464 species that were searched again with twice the starts, 13 came out over 14 kJ/mol lower with outer waters, which is 2.5 powers of ten in a constant, and 13 as much higher. The largest fall was 25 kJ/mol. Of 925 searches of outer waters on ions that had several, 1 ended over 25 kJ/mol above their middle one, or the lower of two. Such a stray is left out, but wouldn't be noticed in a complex with a ligand, which nearly always has only one. In 189 reactions with no outer waters, ωB97M-V/def2-QZVPPD was 2.9 kJ/mol from the main method on average (4.2% of their free energies' mean size). In 189 reactions with no outer waters, ωB97M-V by Psi4 was 0.9 kJ/mol from the main method on average (1.3% of their free energies' mean size).", "runs": "The runs below include those on rival forms, whose warnings needn't apply to the forms that are used."}, "results": [{"model": "with 12 outer waters", "equation": "[Ce(C₃H₃O₄)(H₂O)₇]³⁺ ⇌ [Ce(C₃H₃O₄)(OH)(H₂O)₆]²⁺ + H⁺", "known_error": "Against 183 pKa values of complexes and oxoacids that were measured, or follow from measured constants, ωB97M-V's values with 12 outer waters were 1.6 powers of ten off on average (26% of their mean size), with a mean error of −0.3. The other methods' average misses were: PBE0-D3(BJ) 2.2, r²SCAN-D4 2.6, CCSD(T) 2.1 (on 81). Between like-charged cases that differ only in the ion or the ligand, the 1548 changes were off by 55% of their measured mean size, and 90% of the 1221 of a power of ten or more had the right sign. Within one oxidation state, the 563 changes were off by 80% of their measured mean size, and 85% of the 362 of a power of ten or more had the right sign. The check of ωB97M-V, whose marks were 2 powers of ten, 50% and 85%, was missed. For the 15 with this case's charges, the mean error was −0.6, with a standard deviation of 1.4. Too few have this ion or this ligand to give an error for those.", "scatter": "Independent searches of one solute's outer waters scatter by about 6 kJ/mol, which here is a standard deviation of about 1.4 in the value.", "pKa": {"ωB97M-V": 1.9, "PBE0-D3(BJ)": -0.9, "r²SCAN-D4": 1.0}, "agreement": "The 3 methods differ in sign, and span 2.8, or 147% of ωB97M-V's value. They share the structures and the model of the water, whose errors aren't in that spread."}, {"model": "with no outer waters", "equation": "[Ce(C₃H₃O₄)(H₂O)₇]³⁺ ⇌ [Ce(C₃H₃O₄)(OH)(H₂O)₆]²⁺ + H⁺", "known_error": "Against 184 pKa values of complexes and oxoacids that were measured, or follow from measured constants, ωB97M-V's values with no outer waters were 3.7 powers of ten off on average (61% of their mean size), with a mean error of −1.6. The other methods' average misses were: PBE0-D3(BJ) 3.7, r²SCAN-D4 3.6, LC-ωPBE-D3(BJ) 3.8, CCSD(T) 4.3 (on 98). Between like-charged cases that differ only in the ion or the ligand, the 1583 changes were off by 91% of their measured mean size, and 87% of the 1256 of a power of ten or more had the right sign. Within one oxidation state, the 564 changes were off by 118% of their measured mean size, and 85% of the 363 of a power of ten or more had the right sign. The check of ωB97M-V, whose marks were 2 powers of ten, 50% and 85%, was missed. For the 15 with this case's charges, the mean error was −6.8, with a standard deviation of 3.8. Too few have this ion or this ligand to give an error for those.", "pKa": {"ωB97M-V": -7.2, "PBE0-D3(BJ)": -6.1, "r²SCAN-D4": -5.6, "LC-ωPBE-D3(BJ)": -6.3}, "agreement": "The 4 methods agree in sign, and span 1.6, or 22% of ωB97M-V's value. They share the structures and the model of the water, whose errors aren't in that spread.", "in_another_continuum": {"ωB97M-V in C-PCM": -14.3}}], "free_energy's_parts_kJ_per_mol": {"ωB97M-V energy in a vacuum": 237.8, "ωB97M-V SMD solvation": 891.3, "the protons' cited hydration": -1112.5, "B3LYP-D4 nuclear motion, with spin and symmetry": -57.9, "total with no outer waters": -41.3, "ωB97M-V change to the model with outer waters": 51.9, "total with 12 outer waters": 10.6}, "species": [{"species": "[Ce(C₃H₃O₄)(H₂O)₇]³⁺", "spin": "singlet", "coordination_number": 9, "shape": "tricapped trigonal prismatic", "bonds_to_the_centre": [{"donor": "carboxyl O of C₃H₃O₄", "B3LYP-D4_lengths_Å": [2.175, 2.475], "ωB97M-V_bond_orders": [0.94, 0.4]}, {"donor": "H₂O", "B3LYP-D4_lengths_Å": [2.459, 2.472, 2.478, 2.479, 2.487, 2.493, 2.518], "ωB97M-V_bond_orders": [0.43, 0.42, 0.41, 0.41, 0.4, 0.4, 0.38]}], "ωB97M-V_charges_e": {"Ce": 1.48, "C₃H₃O₄": -0.14, "H₂O, on average": 0.24}, "the_ligands'_movable_protons_are_on": {"carboxyl O": 1}, "most_positive_proton": {"on": "O", "ωB97M-V_charge_e": 0.444, "B3LYP-D4_bond_length_Å": 0.979}, "ωB97M-V_levels_eV": {"highest filled": -10.926, "lowest empty": -3.073}, "ωB97M-V_dipole_D": 23.11, "ωB97M-V_SMD_solvation_energy_kJ_per_mol": -1864.7, "B3LYP-D4_zero_point_energy_kJ_per_mol": 621.5, "symmetry_number": 0.5, "searched": {"relaxations by the learned potential": 440, "constitutions ranked by DFT": 64, "forms that DFT began to relax": 18}, "other_forms": [{"form": "[Ce(C₃H₃O₄)(H₂O)₈]³⁺", "spin": "singlet", "shape": "tricapped trigonal prismatic", "donors": {"carboxyl O of C₃H₃O₄": 1, "H₂O": 8}, "the_ligands'_movable_protons_are_on": {"carboxyl O": 1}, "free_energy_above_it_with_no_outer_waters_kJ_per_mol": {"ωB97M-V": 6.0, "PBE0-D3(BJ)": 4.6, "r²SCAN-D4": 2.8, "LC-ωPBE-D3(BJ)": 10.5}}, {"form": "[Ce(C₃H₄O₄)(OH)(H₂O)₆]³⁺", "spin": "singlet", "shape": "square antiprismatic", "donors": {"carboxyl O of C₃H₄O₄": 1, "H₂O": 6, "OH": 1}, "the_ligands'_movable_protons_are_on": {"carboxyl O": 2}, "free_energy_above_it_with_no_outer_waters_kJ_per_mol": {"ωB97M-V": 4.1, "PBE0-D3(BJ)": 0.0, "r²SCAN-D4": 11.6, "LC-ωPBE-D3(BJ)": -5.6}}], "B3LYP-D4_harmonic_wavenumbers_cm⁻¹": "75i 40i 35 59 69 72 93 97 105 112 120 122 133 142 147 156 158 175 179 182 190 194 204 207 221 226 229 235 252 263 265 270 278 284 305 344 375 382 390 395 404 421 433 474 504 512 544 550 563 574 590 661 677 721 751 934 960 975 1185 1208 1283 1304 1364 1451 1539 1556 1568 1570 1572 1573 1574 1683 1689 3037 3159 3665 3732 3735 3736 3736 3737 3739 3743 3813 3818 3818 3820 3821 3821 3830", "B3LYP-D4_atoms_Å": "Ce 0.000 0.000 0.000; O -0.984 1.705 -0.925; C -2.087 2.241 -1.373; O -2.086 3.205 -2.126; C -3.392 1.649 -0.869; C -3.393 0.171 -0.617; O -2.410 -0.489 -0.276; O -4.572 -0.386 -0.761; H -3.596 2.123 0.111; H -4.217 1.924 -1.536; O -0.477 -1.049 -2.194; O 1.956 -1.475 -0.333; O 1.407 1.860 0.865; O 1.566 0.792 -1.771; O -0.706 -2.303 0.588; O -1.263 0.899 1.909; O 1.059 -0.569 2.213; H -4.533 -1.340 -0.547; H 0.303 -1.165 -2.761; H -0.912 -1.916 -2.148; H 2.020 -1.881 -1.214; H 2.054 -2.200 0.306; H 1.403 2.011 1.825; H 2.341 1.855 0.597; H 2.517 0.748 -1.575; H 1.393 1.699 -2.072; H -1.613 -2.436 0.908; H -0.136 -2.918 1.076; H -1.881 1.628 1.735; H -0.736 1.160 2.683; H 2.011 -0.390 2.278; H 0.930 -1.467 2.561", "forms_compared_with_outer_waters": {"about": "Each is from its own search, and as DFT left it. Their free energies are by ωB97M-V and the learned potential's vibrations, and are unsure by about 10 kJ/mol. ", "forms": [{"form": "[Ce(C₃H₃O₄)(H₂O)₇]³⁺", "spin": "singlet", "shape": "capped square antiprismatic", "donors": {"carboxyl O of C₃H₃O₄": 2, "H₂O": 7}, "the_ligands'_movable_protons_are_on": {"carboxyl O": 1}, "free_energy_kJ_per_mol": 0}, {"form": "[Ce(C₃H₃O₄)(H₂O)₈]³⁺", "spin": "singlet", "shape": "capped square antiprismatic", "donors": {"carboxyl O of C₃H₃O₄": 1, "H₂O": 8}, "the_ligands'_movable_protons_are_on": {"carboxyl O": 1}, "free_energy_kJ_per_mol": 39}]}, "its_clusters_with_outer_waters": [{"hydrogen_bonds_given_to_the_outer_waters": 13, "hydrogen_bonds_taken_from_them": 2, "ωB97M-V_charge_on_them_e": 0.92, "B3LYP-D4_bonds_to_the_centre_Å": {"carboxyl O of C₃H₃O₄": [2.227, 2.442], "H₂O": [2.378, 2.411, 2.442, 2.497, 2.502, 2.517, 2.553]}, "ωB97M-V_chemical_potential_less_that_with_no_outer_waters_kJ_per_mol": -69.2}], "the_first_cluster's_B3LYP-D4_atoms_Å": "Ce 0.000 0.000 0.000; O -0.986 1.579 -1.222; C -2.028 1.823 -1.942; O -1.958 2.387 -3.039; C -3.368 1.417 -1.353; C -3.379 0.047 -0.729; O -2.389 -0.467 -0.193; O -4.523 -0.565 -0.775; H -3.588 2.129 -0.535; H -4.167 1.505 -2.098; O -0.624 -1.376 -2.013; O 1.683 -1.761 -0.181; O 1.265 2.112 0.419; O 1.495 0.420 -1.844; O -0.744 -1.989 1.324; O -1.177 1.054 1.777; O 1.475 -0.104 2.082; H -4.463 -1.507 -0.345; H 0.180 -1.640 -2.487; H -1.067 -2.214 -1.727; H 2.130 -2.108 -0.989; H 1.760 -2.434 0.532; H 0.983 2.568 1.250; H 2.217 1.884 0.543; H 2.477 0.322 -1.785; H 1.283 1.146 -2.492; H -1.564 -1.965 1.884; H -0.061 -2.535 1.775; H -0.780 1.844 2.223; H -2.149 0.991 2.005; H 2.387 0.142 1.792; H 1.546 -0.995 2.454; O -4.290 -2.889 0.255; H -5.044 -3.521 0.131; H -3.493 -3.274 -0.182; O -6.437 -4.521 -0.044; H -6.614 -4.769 -0.965; H -6.373 -5.366 0.428; O -1.808 -3.494 -0.766; H -1.462 -4.393 -0.877; H -1.363 -3.126 0.032; O 1.467 -3.477 1.963; H 1.382 -4.430 1.800; H 2.044 -3.398 2.739; O -3.719 0.689 2.419; H -3.623 -0.282 2.574; H -3.949 1.066 3.282; O 3.701 0.920 0.895; H 3.983 0.507 0.045; H 4.496 1.303 1.294; O -0.847 5.660 2.419; H -0.175 6.329 2.210; H -1.288 5.999 3.215; O 0.203 3.172 2.684; H -0.165 4.092 2.635; H 0.693 3.114 3.518; O -3.149 -1.983 2.556; H -3.663 -2.408 1.824; H -3.304 -2.521 3.347; O 3.170 -2.617 -2.299; H 3.625 -3.467 -2.187; H 2.779 -2.649 -3.187; O 0.800 2.279 -3.668; H -0.160 2.415 -3.489; H 1.207 3.146 -3.522; O 4.149 -0.128 -1.609; H 4.788 0.263 -2.225; H 4.017 -1.059 -1.897"}, {"species": "[Ce(C₃H₃O₄)(OH)(H₂O)₆]²⁺", "spin": "singlet", "coordination_number": 8, "shape": "square antiprismatic", "bonds_to_the_centre": [{"donor": "carboxyl O of C₃H₃O₄", "B3LYP-D4_lengths_Å": [2.288], "ωB97M-V_bond_orders": [0.66]}, {"donor": "OH", "B3LYP-D4_lengths_Å": [2.063], "ωB97M-V_bond_orders": [1.34]}, {"donor": "H₂O", "B3LYP-D4_lengths_Å": [2.464, 2.502, 2.505, 2.511, 2.537, 2.56], "ωB97M-V_bond_orders": [0.42, 0.39, 0.37, 0.37, 0.35, 0.33]}], "ωB97M-V_charges_e": {"Ce": 1.45, "C₃H₃O₄": -0.42, "H₂O, on average": 0.19, "OH": -0.17}, "the_ligands'_movable_protons_are_on": {"carboxyl O": 1}, "most_positive_proton": {"on": "O", "ωB97M-V_charge_e": 0.436, "B3LYP-D4_bond_length_Å": 0.971}, "ωB97M-V_levels_eV": {"highest filled": -10.827, "lowest empty": -2.04}, "ωB97M-V_dipole_D": 19.6, "ωB97M-V_SMD_solvation_energy_kJ_per_mol": -973.4, "B3LYP-D4_zero_point_energy_kJ_per_mol": 584.8, "symmetry_number": 0.5, "searched": {"relaxations by the learned potential": 880, "constitutions ranked by DFT": 128, "forms that DFT began to relax": 26}, "other_forms": [{"form": "[Ce(C₃H₃O₄)(OH)(H₂O)₆]²⁺", "spin": "singlet", "shape": "tricapped trigonal prismatic", "donors": {"carboxyl O of C₃H₃O₄": 2, "H₂O": 6, "OH": 1}, "the_ligands'_movable_protons_are_on": {"carboxyl O": 1}, "free_energy_above_it_with_no_outer_waters_kJ_per_mol": {"ωB97M-V": 0.8, "PBE0-D3(BJ)": 10.2, "r²SCAN-D4": 2.6, "LC-ωPBE-D3(BJ)": 6.4}}, {"form": "[Ce(C₃H₂O₄)(H₂O)₇]²⁺", "spin": "singlet", "shape": "tricapped trigonal prismatic", "donors": {"carboxyl O of C₃H₂O₄": 2, "H₂O": 7}, "free_energy_above_it_with_no_outer_waters_kJ_per_mol": {"ωB97M-V": 16.0, "PBE0-D3(BJ)": 20.3, "r²SCAN-D4": 9.8, "LC-ωPBE-D3(BJ)": 23.7}}, {"form": "[Ce(C₃H₃O₄)(OH)(H₂O)₅]²⁺", "spin": "singlet", "shape": "pentagonal bipyramidal", "donors": {"carboxyl O of C₃H₃O₄": 1, "H₂O": 5, "OH": 1}, "the_ligands'_movable_protons_are_on": {"carboxyl O": 1}, "free_energy_above_it_with_no_outer_waters_kJ_per_mol": {"ωB97M-V": 13.0, "PBE0-D3(BJ)": 8.0, "r²SCAN-D4": 15.8, "LC-ωPBE-D3(BJ)": 6.4}}], "B3LYP-D4_harmonic_wavenumbers_cm⁻¹": "8 15 40 56 62 67 82 92 97 107 116 124 131 134 138 143 147 158 162 169 183 190 200 214 219 230 239 252 262 273 280 307 320 325 335 350 370 398 413 437 458 471 476 477 503 520 565 591 620 632 658 770 807 868 917 959 986 1171 1191 1277 1364 1394 1409 1552 1557 1562 1563 1565 1599 1624 1731 3068 3128 3186 3386 3685 3741 3743 3747 3750 3754 3796 3801 3823 3824 3829 3831", "B3LYP-D4_atoms_Å": "Ce 0.000 0.000 0.000; O -1.678 0.400 -1.504; C -2.845 0.943 -1.512; O -3.618 0.927 -0.539; C -3.270 1.589 -2.817; C -2.346 2.673 -3.315; O -2.714 3.118 -4.511; O -1.388 3.134 -2.717; H -3.327 0.809 -3.594; H -4.277 2.022 -2.720; O 1.364 0.323 -2.076; O 2.332 0.596 0.716; O 0.188 -1.924 -0.720; O -2.138 -0.562 1.089; O 0.588 -1.387 2.041; O 0.171 2.422 -0.603; O -0.217 1.364 2.155; H -2.120 3.840 -4.798; H 1.912 1.123 -2.129; H 1.941 -0.416 -2.328; H 2.695 1.403 0.316; H 2.468 0.688 1.673; H 0.931 -2.538 -0.588; H -2.842 -0.009 0.646; H -2.208 -0.416 2.045; H 0.941 -0.890 2.797; H 1.209 -2.117 1.890; H -0.445 2.681 -1.333; H 0.002 3.036 0.128; H 0.454 2.057 2.262; H -1.073 1.813 2.247", "forms_compared_with_outer_waters": {"about": "Each is from its own search, and as DFT left it. Their free energies are by ωB97M-V and the learned potential's vibrations, and are unsure by about 10 kJ/mol. ", "forms": [{"form": "[Ce(C₃H₃O₄)(OH)(H₂O)₆]²⁺", "spin": "singlet", "shape": "dodecahedral", "donors": {"carboxyl O of C₃H₃O₄": 1, "H₂O": 6, "OH": 1}, "the_ligands'_movable_protons_are_on": {"carboxyl O": 1}, "free_energy_kJ_per_mol": 0}, {"form": "[Ce(C₃H₃O₄)(OH)(H₂O)₆]²⁺", "spin": "singlet", "shape": "tricapped trigonal prismatic", "donors": {"carboxyl O of C₃H₃O₄": 2, "H₂O": 6, "OH": 1}, "the_ligands'_movable_protons_are_on": {"carboxyl O": 1}, "free_energy_kJ_per_mol": 17}, {"form": "[Ce(C₃H₃O₄)(OH)(H₂O)₇]²⁺", "spin": "singlet", "shape": "tricapped trigonal prismatic", "donors": {"carboxyl O of C₃H₃O₄": 1, "H₂O": 7, "OH": 1}, "the_ligands'_movable_protons_are_on": {"carboxyl O": 1}, "free_energy_kJ_per_mol": 24}]}, "its_clusters_with_outer_waters": [{"hydrogen_bonds_given_to_the_outer_waters": 10, "hydrogen_bonds_taken_from_them": 1, "ωB97M-V_charge_on_them_e": 0.72, "B3LYP-D4_bonds_to_the_centre_Å": {"carboxyl O of C₃H₃O₄": [2.309], "OH": [2.057], "H₂O": [2.445, 2.471, 2.489, 2.523, 2.535, 2.587]}, "ωB97M-V_chemical_potential_less_that_with_no_outer_waters_kJ_per_mol": -24.3}], "the_first_cluster's_B3LYP-D4_atoms_Å": "Ce 0.000 0.000 0.000; O -2.077 0.285 -0.968; C -3.240 0.721 -0.647; O -3.731 0.612 0.492; C -4.031 1.412 -1.745; C -3.592 2.847 -1.958; O -4.550 3.610 -2.435; O -2.460 3.263 -1.730; H -3.863 0.890 -2.702; H -5.104 1.390 -1.522; O 0.614 -0.360 -2.433; O 2.358 0.683 -0.280; O 0.008 -2.048 -0.196; O -1.702 -0.560 1.777; O 1.257 -0.561 2.074; O 0.043 2.195 -1.367; O -0.318 1.947 1.444; H -4.227 4.557 -2.607; H 0.729 0.529 -2.807; H 1.512 -0.777 -2.460; H 2.602 1.306 -1.012; H 2.775 1.019 0.555; H 0.768 -2.635 -0.436; H -2.548 -0.135 1.465; H -1.502 -0.171 2.642; H 1.957 0.107 2.266; H 1.728 -1.436 2.022; H -0.882 2.515 -1.482; H 0.506 2.907 -0.877; H -0.217 1.841 2.428; H 0.215 2.733 1.191; O 2.262 -3.520 -0.749; H 2.718 -2.888 -1.353; H 2.273 -4.386 -1.184; O 3.228 1.382 2.151; H 4.122 1.164 2.508; H 2.918 2.197 2.608; O 3.850 3.688 0.012; H 3.802 3.208 -0.845; H 4.004 2.992 0.673; O 4.692 0.315 -3.698; H 4.542 0.254 -4.656; H 5.658 0.340 -3.597; O 1.221 4.035 0.510; H 0.933 4.938 0.307; H 2.189 3.983 0.280; O 2.046 3.640 3.225; H 2.503 4.378 3.656; H 1.708 3.986 2.371; O 3.155 -1.327 -2.054; H 3.102 -0.725 -1.282; H 3.773 -0.885 -2.677; O 5.714 0.762 3.128; H 6.413 0.860 2.462; H 5.787 -0.161 3.421; O -3.876 6.095 -2.918; H -3.458 6.522 -2.153; H -3.225 6.179 -3.633; O 3.269 2.236 -2.292; H 3.791 1.622 -2.859; H 2.619 2.656 -2.876; O 0.104 1.886 4.098; H 0.835 2.536 3.984; H 0.542 1.060 4.358; O 2.534 -2.936 1.931; H 2.536 -3.214 0.985; H 3.468 -2.860 2.177"}], "run_times": ["a search by a learned potential (OrbMol-v2, with a cheap continuum), with single points and forces by B3LYP-D4 in C-PCM water in PySCF, 3 runs (34 to 38 atoms): 1,291 to 1,765 s each on 16 vCPUs (AMD EPYC).", "relaxation of the likeliest forms by B3LYP-D4 in C-PCM water, in PySCF, 6 runs (31 to 35 atoms): 1,365 to 5,556 s each on 16 vCPUs (AMD EPYC, Intel Xeon).", "a search by a learned potential (OrbMol-v2, with a cheap continuum and a closed-shell stand-in for the centre), with single points and forces by B3LYP-D4 in C-PCM water in PySCF, 2 runs (34 to 38 atoms): 2,013 to 2,141 s each on 16 vCPUs (AMD EPYC, Intel Xeon).", "a search by a learned potential (OrbMol-v2, with a cheap continuum), with single points by B3LYP-D4 in C-PCM water in PySCF (3 atoms): 18 s on 8 vCPUs (AMD EPYC).", "relaxation of the likeliest forms by B3LYP-D4 in C-PCM water, in PySCF (3 atoms): 17 s on 4 vCPUs (AMD EPYC).", "vibrations by B3LYP-D4 in C-PCM water, in PySCF (3 atoms): 5 s on 4 vCPUs (AMD EPYC).", "def2-TZVPD single points in PySCF, in four functionals in SMD water, and in ωB97M-V also in C-PCM and a vacuum (3 atoms): 11 s on 4 vCPUs (AMD EPYC).", "def2-TZVPD single points in PySCF, in four functionals in SMD water, and in ωB97M-V also in C-PCM and a vacuum (35 atoms): 1,181 s on 16 vCPUs (AMD EPYC).", "def2-TZVPD single points in PySCF, in four functionals in SMD water, and in ωB97M-V also in C-PCM and a vacuum, 15 runs (25 to 34 atoms): 854 to 3,306 s each on 8 vCPUs (AMD EPYC, Intel Xeon).", "vibrations by B3LYP-D4 in C-PCM water, in PySCF, 7 runs (28 to 35 atoms): 1,273 to 3,199 s each on 32 vCPUs (AMD EPYC, Intel Xeon).", "a search of outer waters by a learned potential (OrbMol-v2, with a cheap continuum), 5 runs (67 to 71 atoms): 1,905 to 2,838 s each on 32 vCPUs (AMD EPYC).", "relaxation with outer waters by B3LYP-D4 in C-PCM water, in PySCF, 10 runs (67 to 71 atoms): 1,538 to 7,662 s each on 32 vCPUs (AMD EPYC, Intel Xeon).", "a search of outer waters by a learned potential (OrbMol-v2, with a cheap continuum), with a closed-shell stand-in for the centre, 5 runs (67 to 71 atoms): 1,333 to 3,303 s each on 32 vCPUs (AMD EPYC, Intel Xeon).", "def2-TZVPD single points in PySCF, in three functionals in SMD water, 5 runs (67 to 71 atoms): 1,606 to 2,615 s each on 60 vCPUs (Intel Xeon).", "vibrations with outer waters by B3LYP-D4 in C-PCM water, in PySCF, 10 runs (67 to 68 atoms): 3,385 to 9,722 s each on 32 vCPUs (AMD EPYC, Intel Xeon).", "a search by a learned potential (OrbMol-v2, with a cheap continuum), with single points by B3LYP-D4 in C-PCM water in PySCF (37 atoms): 1,326 s on 16 vCPUs (AMD EPYC).", "a search for forms with more bound waters by a learned potential (OrbMol-v2, with a cheap continuum), with single points by B3LYP-D4 in C-PCM water in PySCF (34 atoms): 114 s on 16 vCPUs (AMD EPYC)."]}